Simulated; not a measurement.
{"formula": "Y3Au3Bi4", "space_group": "I-43d", "property": "point defect", "of": {"defect": "C on Bi's site"}, "method": {"name": "r²SCAN+rVV10 supercell at one k-point, searched from several starting structures in PBEsol, corrected for its size, and set against HSE06's band edges", "program": "VASP 6.6.1, with our DFT code for the band edges and the permittivity, and pydefect 0.10.1 for the correction", "known_error": "Twenty-four acceptors' levels were 0.26 eV from measured ones on average, and mostly too deep; formation energies were 0.5 eV off for Schottky and Frenkel pairs, nearly all in halides, and a like calculation of neutral oxygen vacancies was 0.8 eV off."}, "notes": ["Charges from +1 to −1 were calculated, in a supercell of 60 atoms whose images lie 10.1 Å apart. There, at one mean-value k-point, away from Γ, VASP relaxed nine defect structures with PBEsol, and then, with r²SCAN+rVV10, the best at each charge that the defect held. A relaxation stops, often at its first step in the second functional, once it is predicted to gain under 4 meV more in the first or 8 meV in the second, and that gain is counted. One that runs out of steps may have up to 50 meV left. The size correction (after Kumagai and Oba) uses a static permittivity of 38.", "The remaining notes are on the crystal's structure and ground state.", "Without spin–orbit coupling, the gap in r²SCAN+rVV10 of a compound of Pb, Bi or Po can be far wider than the real one, as it is in PbTe and Bi₂Te₃.", "With spin–orbit coupling a gap in r²SCAN+rVV10 is usually too narrow, so it needn't be nearer the real one than the gap without."], "caution": "Some of these results are doubtful; see the notes after them.", "structure": {"cell": {"a": 10.061}, "sites": [["Y", "12a", 0.375, 0, 0.25], ["Au", "12b", 0.875, 0, 0.25], ["Bi", "16c", 0.0904, 0.0904, 0.0904]], "relaxed_in": "r²SCAN+rVV10", "starting_structure": "a calculated one from the Alexandria database"}, "values": {"host_band_gap_eV": 0.74, "stable_charges": [1, 0, -1], "transition_levels": [{"charges": "+1/0", "above_valence_band_eV": 0.21, "below_conduction_band_eV": 0.53}, {"charges": "0/-1", "above_valence_band_eV": 0.28, "below_conduction_band_eV": 0.47}], "formation_energy_with_fermi_level_at_valence_band_top_eV": {"+1": 4.22, "0": 4.43, "-1": 4.71}, "formation_energy_with_fermi_level_in_mid_gap_eV": 4.34, "growth_for_these_energies": {"favours_the_defect": "most", "chemical_potentials_from_elements_at_0_K_eV": {"C": 0.0, "Bi": -0.04}, "in_equilibrium_with": ["elemental C", "solid YAu₃ from the Materials Project", "solid YBi from the Materials Project"]}, "unpaired_electrons": {"+1": 0, "0": 1, "-1": 0}, "capture_of_a_carrier": {"charge_before": 0, "captures": "electron", "zero_phonon_line_eV": 0.47, "relaxation_energy_eV": 0.31, "mean_phonon_energy_meV": null, "huang_rhys_factor": null, "classical_barrier_to_nonradiative_capture_eV": null, "emission_peak_if_radiative_eV": null, "emission_width_at_300_K_eV": null}}, "ground_state": {"method": "r²SCAN+rVV10", "program": "our DFT code", "energy_above_hull_meV_per_atom": 0, "magnetic_order": "none"}, "notes_on_the_results": {"notes": ["Aligned by the mean electrostatic potential, HSE06's valence-band top lies 0.11 eV below r²SCAN+rVV10's, and its conduction-band bottom 0.07 eV above r²SCAN+rVV10's, whose gap is 0.57 eV with the supercell's settings. These values leave out spin–orbit coupling, which narrows the ground state's gap by 0.18 eV. Unless it is said below, a deep level stays put while those edges move, so its depth changes by that edge's shift.", "At a charge of +1 the hole has a wide orbital made of the band's own states, so that hole's energy is counted from the valence-band top, and moves with it from r²SCAN to HSE06.", "At a charge of −1, it has 3 Au at 2.11 to 2.41 Å and 3 Y at 2.44 to 3.29 Å, where Bi had 3 Au at 2.85 Å and 6 Y at 3.41 to 3.56 Å (of which 3 Y are now 3.89 to 4.09 Å away), and lies 0.7 Å off the site, and one Au atom has moved 1.5 Å towards the defect's site. At a charge of 0, with one unpaired electron and 37% of the atoms' spin on one C and one Bi, it has 3 Au at 2.21 to 2.31 Å and 3 Y at 2.65 to 2.90 Å, where Bi had 3 Au at 2.85 Å and 6 Y at 3.41 to 3.56 Å (of which 3 Y are now 4.31 to 4.54 Å away), and lies 1.3 Å off the site, and 2 Au atoms have moved 0.7 Å towards the defect's site. At a charge of +1, it has 3 Au at 2.24 to 2.32 Å and 3 Y at 2.69 to 2.92 Å, where Bi had 3 Au at 2.85 Å and 6 Y at 3.41 to 3.56 Å (of which 3 Y are now 4.40 to 4.58 Å away), and lies 1.4 Å off the site, and 2 Au atoms have moved 0.7 Å towards the defect's site.", "At a charge of 0 the defect can capture an electron from the conduction-band bottom, which frees 0.47 eV. The atoms then rearrange, by 19.4 amu^½ Å in mass-weighted distance, and give 0.31 eV to phonons, so the emission peaks at 0.16 eV. An atom moves by 1.5 Å or more, so that distance is too long if a like site lies nearer. By the forces that set off that motion, the phonons' mean energy is 5 meV, and so the Huang–Rhys factor is 68. That makes the band 0.09 eV wide at half its height in the cold, and 0.30 eV at 300 K. The two states' parabolas cross 0.02 eV up, which is the classical barrier to capture without light. Any error in HSE06's gap passes into these energies. One pair of parabolas doesn't describe so long a move, so the phonons' energy, the Huang–Rhys factor and the barrier can't be trusted. By these energies so much of what the capture frees goes to phonons that it would hardly give light, so its peak and width are only for information. In our tests in GaN, this method's emission peaks were 0.15 to 0.9 eV too low.", "The charge 0 is stable by only 0.03 eV, which is within this method's error, so it may not be stable at all. Only the nearest neighbours are listed, so longer bonds may be left out.", "The remaining notes are on the crystal's structure and ground state.", "The ground state's band edges weren't searched for again with spin–orbit coupling, so its gap with that may be too wide."]}, "run_times": {"this_property": ["Our DFT code, r²SCAN single point, 2 runs (20 atoms): 17 s (3×3×3 k-mesh) and 31 s (5×5×5 k-mesh) on 4 vCPUs (AMD EPYC).", "Our DFT code, r²SCAN single point with band energies, 3 runs (20 atoms, 4×4×4 k-mesh): from 13 s (bands at 20 k-points) to 18 s (bands at 19 k-points) on 16 vCPUs (AMD EPYC), summing to 47 s.", "Our DFT code, r²SCAN single point with band energies (20 atoms, 32 k-points, bands at 4 k-points): 23 s on 4 vCPUs (AMD EPYC).", "Our DFT code, HSE06 single point with band energies (20 atoms, 3×3×3 k-mesh, bands at 3 k-points): 2.8 min on 16 vCPUs (AMD EPYC).", "Our DFT code, r²SCAN DFPT Γ-point phonons, permittivity and Born charges with their ground state (20 atoms, 5×5×5 k-mesh, further k-points of its own for the field's response): 4.3 min on 16 vCPUs (AMD EPYC).", "pydefect, finite-size charge corrections, 10 runs: 2 to 3 s each on 4 vCPUs (AMD EPYC), summing to 21 s.", "Its runs, timed or not, include those on the perfect crystal, and any on an element, but not those behind its hull of competing phases."]}}